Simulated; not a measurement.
{"formula": "SnGe2Te3", "space_group": "P-3m1", "property": "electric field gradients and quadrupole couplings", "method": {"name": "r²SCAN+rVV10", "program": "dft", "known_error": "In our tests on 74 crystals, 83 quadrupole couplings of various elements lay typically 10% from the measured ones, and within 25% four times in five, though small ones can be far off."}, "notes": ["The gradients are for atoms at rest. Vzz is the tensor's principal value of largest size. A coupling is the size of eQVzz/h, for the isotope's tabulated quadrupole moment Q (Stone, IAEA, INDC(NDS)-0833, 2021). A site's number counts its element's sites in the structure's order.", "Spin–orbit coupling is left out, which can move the gradients at and beside Sn and Te. In our tests it moved some heavy elements' by next to nothing, and Bi's in Bi₂Se₃ by over half."], "caution": "The crystal's structure or ground state is in some doubt; see the notes after the results.", "structure": {"cell": {"a": 4.282, "c": 10.522}, "sites": [["Sn", "1a", 0, 0, 0], ["Ge", "2d", "1/3", "2/3", 0.3409], ["Te", "1b", 0, 0, 0.5], ["Te", "2d", "1/3", "2/3", 0.8185]], "relaxed_in": "r²SCAN+rVV10", "starting_structure": "a calculated one from the Open Quantum Materials Database"}, "values": {"sites": {"Sn": {"Vzz_1e21_V_per_m2": -0.85, "asymmetry": 0.0}, "Ge": {"Vzz_1e21_V_per_m2": -0.56, "asymmetry": 0.0, "Vzz_axis": "along c", "isotope": "73Ge", "quadrupole_coupling_size_MHz": 2.64, "highest_NQR_line_MHz": 0.439}, "Te1": {"Vzz_1e21_V_per_m2": -4.1, "asymmetry": 0.0}, "Te2": {"Vzz_1e21_V_per_m2": 1.62, "asymmetry": 0.0}}}, "ground_state": {"method": "r²SCAN+rVV10", "program": "dft", "energy_above_hull_meV_per_atom": 36, "magnetic_order": "none"}, "notes_on_the_results": {"notes": ["By Löwdin's projections, Ge's p orbital along the axis of Vzz holds 0.73 electrons, and the two across it 0.72 each on average. These counts move charge from anions to cations, so they compare only between sites with like neighbours, and to about 0.03 electron. In our tests an imbalance of under 0.2 electron followed the gradient poorly.", "The remaining notes are on the crystal's structure and ground state.", "In r²SCAN+rVV10, a gap as narrow as this crystal's is often half the real one, or less."]}, "run_times": {"this_property": ["r²SCAN+rVV10 single point with electric field gradients (6 atoms, 243 k-points): 10 s on 4 vCPUs (AMD EPYC).", "r²SCAN+rVV10 single point (6 atoms, 243 k-points): 13 s on 4 vCPUs (AMD EPYC).", "Together these used 92 vCPU-seconds."]}}